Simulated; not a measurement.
{"subject": "Segregation of H as an interstitial to the coincidence interface of Al3Sc(111) with Si-terminated 3C-SiC(111)", "series": ["Guests as interstitials at the coincidence interface of Al3Sc(111) with Si-terminated 3C-SiC(111), in which the guest changes", "H as an interstitial at the interfaces of Al3Sc (L12), in which the other material or the faces that meet changes"], "method": "Plane-wave PAW r²SCAN, at a cutoff of 510 eV, with no spin–orbit coupling, zero-point energy or entropy. The periodic cell has 200 sites and one guest for every 1.16 nm² of the interface, 11.6 Å from its images. Its size is fixed, and its second interface, whose atoms are held, is 14.0 Å away across the Al3Sc. The learned potential PET-MAD proposed forms at the interface from 66 starts. r²SCAN relaxed 7 of those forms, mostly the likeliest to be lowest. The perfect crystal, in a cell of 108 sites, was searched likewise. Throughout, the perfect crystal included, the guest is an added atom. It may prefer another sort of site, which isn't compared here. A guest beside a vacancy wasn't tried, and a large one may lie lower there. Nor was it tried on the sites of the SiC or inside that, where it may lie lower. Relaxations ran to 0.015 eV/Å, looser than the program's default, on 4 k-points with a Gaussian smearing of 0.25 eV. Each energy is a single point on 20 k-points, at a smearing of 0.15 eV, with a search for lower electronic states, extrapolated to no smearing. In those the program solves a few k-points and interpolates to the rest, which isn't its default, and the search's trials take a coarser mesh. The other cells' meshes are about as dense. The other methods are such single points on r²SCAN's lowest structures, scaled to their own volume of Al3Sc: PBEsol (480 eV, lengths × 0.9961) and RPBE (480 eV, lengths × 1.0128). Neighbours are an element's atoms up to 1.25 times as far as its nearest. A segregation energy is a form's energy less that of the guest's lowest form in the perfect crystal, so a negative one means that the interface binds it. Whether the guest would dissolve or precipitate isn't tested.", "known_errors": "In our tests on 6 cases at interfaces, twice the area moved the lowest segregation energy by 0.04 eV on average (8% of the mean size, and at most 0.11 eV), and the change in the work of separation by 0.07 eV on average (8% of the mean size, and at most 0.18 eV). Harder searches on other potentials found a form over 0.05 eV lower, in the bulk or at the interface, in none of 20 random cases, and on the faces in 4 of 20. None of those tests had a compound wire or SiO2. An added guest in a conducting compound has many forms. ", "lab_check": "Too few measurements could be compared to pass or fail our segregation energies at interfaces. Against the only one, a loosely measured enthalpy at Al's interface with Al₂O₃, r²SCAN bound the guest too weakly, by 57% of the measured size.", "clean_interface": {"method": "r²SCAN", "surface_cells_of_wire_and_partner": [4, 13], "angle_between_their_shortest_lattice_vectors_deg": 13.9, "wire_strain_percent": 0, "partner_principal_strains_percent": [4.1, 4.1], "wire_thickness_A": 14.0, "partner_thickness_A": 10.4, "wire_atoms_in_a_full_layer": 16, "wire_atoms_added_at_the_interface": 0, "wires_outer_layers": [{"atoms": 16, "spacing_from_the_partners_first_layer_A": 2.46}], "pairs_across_the_interface": {"Al-C": {"shortest_A": 3.12}, "Al-Si": {"shortest_A": 2.53, "within_2.78_A": {"pairs_per_nm2": 7.8, "mean_A": 2.61}}, "Sc-C": {"shortest_A": 3.06}, "Sc-Si": {"shortest_A": 2.69, "within_3.37_A": {"pairs_per_nm2": 6.1, "mean_A": 2.88}}}, "work_of_separation_J_m2": 2.43, "work_of_parting_one_layer_within_the_wire_J_m2": 2.27, "found_by": "learned potentials' searches over translations and the number of the wire's formula units, with the lowest forms relaxed in r²SCAN. The orientation and termination were chosen, and the interface was kept sharp."}, "in_the_perfect_crystal": [{"form": "interstitial", "r²SCAN": {"nearest_site_of_the_clean_cell_A": 1.67, "guest_to_neighbours_A": {"Al": [1.81, 1.82], "Sc": [2.07, 2.07]}, "guest_Voronoi_volume_A3": 9.4, "largest_move_of_the_host_A": 0.14, "guest_Bader_charge_e": -1.11}}, {"form": "interstitial", "r²SCAN": {"nearest_site_of_the_clean_cell_A": 1.71, "guest_to_neighbours_A": {"Al": [1.84, 1.84, 1.85], "Sc": [1.92]}, "guest_Voronoi_volume_A3": 10.1, "largest_move_of_the_host_A": 0.13, "guest_Bader_charge_e": -1.16, "above_the_lowest_eV": 0.0}}], "at_the_interface": [{"form": "interstitial, on the plane", "such_places_per_nm2": 2.59, "r²SCAN": {"nearest_site_of_the_clean_cell_A": 1.25, "guest_to_neighbours_A": {"Si": [1.47], "Sc": [1.8]}, "guest_Voronoi_volume_A3": 12.4, "largest_move_of_the_host_A": 0.25, "guest_Bader_charge_e": -0.8, "segregation_energy_eV": -0.96}}, {"form": "interstitial, 0.6 Å from the plane", "such_places_per_nm2": 2.59, "r²SCAN": {"nearest_site_of_the_clean_cell_A": 1.73, "guest_to_neighbours_A": {"Al": [1.8, 1.83], "Sc": [1.91], "Si": [2.45, 2.53, 2.85], "C": [2.48]}, "guest_Voronoi_volume_A3": 10.5, "largest_move_of_the_host_A": 0.1, "guest_Bader_charge_e": -0.91, "segregation_energy_eV": -0.69}}, {"form": "interstitial, 0.4 Å from the plane", "such_places_per_nm2": 2.59, "r²SCAN": {"nearest_site_of_the_clean_cell_A": 1.85, "guest_to_neighbours_A": {"Al": [1.91, 1.92], "Sc": [1.94], "Si": [2.24, 2.49, 2.74]}, "guest_Voronoi_volume_A3": 10.5, "largest_move_of_the_host_A": 0.09, "guest_Bader_charge_e": -0.86, "segregation_energy_eV": -0.69}}, {"form": "interstitial, 1.7 Å from the plane", "such_places_per_nm2": 2.59, "r²SCAN": {"nearest_site_of_the_clean_cell_A": 1.52, "guest_to_neighbours_A": {"Al": [1.76, 1.78], "Sc": [2.05, 2.22]}, "guest_Voronoi_volume_A3": 10.5, "largest_move_of_the_host_A": 0.28, "guest_Bader_charge_e": -1.02, "segregation_energy_eV": -0.44}}, {"form": "interstitial, 1.4 Å from the plane", "such_places_per_nm2": 2.59, "r²SCAN": {"nearest_site_of_the_clean_cell_A": 1.52, "guest_to_neighbours_A": {"Al": [1.76, 1.76], "Sc": [1.95]}, "guest_Voronoi_volume_A3": 10.9, "largest_move_of_the_host_A": 0.24, "guest_Bader_charge_e": -0.99, "segregation_energy_eV": -0.32}}, {"form": "interstitial, on the plane", "such_places_per_nm2": 2.59, "r²SCAN": {"nearest_site_of_the_clean_cell_A": 1.4, "guest_to_neighbours_A": {"Si": [1.57], "Al": [1.76]}, "guest_Voronoi_volume_A3": 11.6, "largest_move_of_the_host_A": 0.29, "guest_Bader_charge_e": -0.95, "segregation_energy_eV": -0.3}}], "lowest_form": {"segregation_energy_eV": {"r²SCAN": -0.96, "PBEsol": -0.73, "RPBE": -0.85}, "agreement": "The methods agree on the sign. In r²SCAN, PBEsol and RPBE the interface binds the guest. They span 0.23 eV, or 24% of the largest."}, "cohesion": {"method": "The cell is parted between its two materials by 13 Å of vacuum, with a dipole correction, and relaxed. The change in the work of separation is the guest's energy on the faces less that in its lowest form at the interface (Rice and Wang's measure), so a positive one strengthens it and a negative one embrittles it. This is ideal brittle parting, with no plasticity, and it matters only as far as the guest gathers there. r²SCAN relaxed 3 of the potential's forms on the faces. The two materials stay joined at the cell's second interface.", "lab_check": "This sort missed its lab check, of the sign of a guest's effect on adhesion. With the guest in the lowest form that counted on either face, r²SCAN (in some cases r²SCAN+rVV10) had the right sign in 12 of 13 cases where it lowers a measured adhesion, and in 6 of 11 where it raises one (3 of 11 before we found values on oxides' faces unsound, and stopped counting them). With the guest kept on the wire's face those were 9 of 13 and 9 of 11. Most of the measurements are loose, and a bare face can be far more reactive than a real one.", "doubts": ["Some of these results are doubtful; see the notes after them."], "with_the_guest_on_the_face_of_the_wire": {"form": "added, 0.8 Å beyond the outermost plane of the face of Al3Sc", "r²SCAN": {"guest_to_neighbours_A": {"Al": [1.88, 1.89], "Sc": [2.02]}, "largest_move_of_the_host_A": 0.1, "guest_Bader_charge_e": -0.92, "change_in_work_function_eV": -0.04, "segregation_energy_eV": -1.23}, "change_in_work_of_separation_eV_per_guest": {"r²SCAN": -0.28, "PBEsol": -0.37, "RPBE": -0.28}, "at_this_coverage": {"r²SCAN": {"J_m2": -0.04, "percent_of_the_clean_work": -1.6}}, "agreement": "The methods agree on the sign. In r²SCAN, PBEsol and RPBE it lowers the work of this parting, which isn't the easiest. They span 0.09 eV, or 24% of the largest."}, "with_the_guest_on_the_face_of_the_other_material": {"form": "added, 1.5 Å beyond the outermost plane of the face of SiC", "r²SCAN": {"guest_to_neighbours_A": {"Si": [1.48]}, "largest_move_of_the_host_A": 0.04, "guest_Bader_charge_e": -0.7, "change_in_work_function_eV": -0.02, "segregation_energy_eV": -2.26}, "change_in_work_of_separation_eV_per_guest": {"r²SCAN": -1.3, "PBEsol": -1.37, "RPBE": -1.39}, "at_this_coverage": {"r²SCAN": {"J_m2": -0.18, "percent_of_the_clean_work": -7.4}}, "agreement": "The methods agree on the sign. In r²SCAN, PBEsol and RPBE it lowers the work of separation of the interface. They span 0.09 eV, or 6% of the largest."}, "notes_on_the_results": {"doubts": ["In r²SCAN, PBEsol and RPBE, on the faces, the cell without the guest is magnetic, and the guest can change its moments.", "The clean Al3Sc parts more easily within itself, so this isn't where the joint would break, and its own atoms may also gain by staying on the other face."]}}, "structure": {"about": "The lowest form at the interface, relaxed in r²SCAN, in Å, from the guest outwards. The interface is normal to z.", "cell": [[11.558, 0.0, 0.0], [-5.779, 10.01, 0.0], [-5.779, 3.337, 24.418]], "atoms": "H 0.00 0.00 0.00; Si 0.12 -0.50 1.38; Sc 0.13 -0.55 -1.70; C -1.67 0.02 1.86; C 1.48 0.77 1.87; Al -1.45 1.89 -1.29; Al 1.40 1.98 -1.35; Si -2.06 1.81 1.17; Si 1.05 2.55 1.17; C 0.55 -2.31 1.82; Al -2.69 -0.68 -1.35; Al 3.00 -0.38 -1.28; Si 3.22 0.21 1.17; Si -2.99 -1.24 1.16; Al -1.19 -3.09 -1.30; Al 1.66 -2.88 -1.35; C -0.72 3.07 1.81; Si -0.81 -3.56 1.16; Si 2.31 -2.85 1.15; Al 0.09 1.17 -3.81; Si 1.47 0.79 3.73; Si -1.67 0.01 3.73; Al -1.33 -1.41 -3.82; C -2.56 -3.03 1.80; Al 1.61 -1.35 -3.82; C 3.65 -1.58 1.80; Si 0.57 -2.32 3.71; C -0.32 1.28 4.32; Al 0.01 4.47 -1.33; Sc -2.79 1.09 -3.72; C 1.90 -1.02 4.31; C -1.21 -1.79 4.31; C -3.87 2.31 1.79; Si -0.75 3.07 3.69; C 2.37 3.88 1.73; Al -4.26 1.97 -1.32; Sc 2.97 1.18 -3.72; Al 4.46 2.02 -1.32; Si -1.14 4.84 1.14; C 4.57 1.53 1.78; C -4.80 -0.77 1.73; Al -1.37 3.65 -3.65; Sc 0.18 -3.85 -3.72; Al 1.54 3.65 -3.67; Si 3.66 -1.55 3.69; Si -2.55 -3.06 3.69; Si -5.21 1.05 1.15; Sc 2.95 4.40 -1.27; Sc -2.81 4.57 -1.26; C 2.80 2.08 4.29; Al 4.51 -2.92 -1.33; C -3.46 0.51 4.29; C 2.81 -4.65 1.73; Al -4.20 -1.39 -3.67; Si -3.88 2.31 3.68; Si 2.36 3.87 3.66; Si 5.39 -2.10 1.14; Al 4.48 -1.32 -3.66; Al -2.75 -3.90 -3.65; C 1.03 -4.12 4.28; Si -4.35 4.09 1.15; Si -4.79 -0.77 3.66; Al 3.03 -3.84 -3.68; C -2.54 3.58 4.28; C 0.58 4.37 4.27; Sc 6.00 -0.53 -1.27; Al -1.33 0.31 -6.12; Al 1.57 0.32 -6.12; Si -0.33 1.28 6.20; Al 0.13 -2.20 -6.12; Si 1.90 -1.02 6.20; Si -1.20 -1.80 6.20; C 5.00 -0.25 4.28; C -4.33 -2.56 4.27; Al -4.21 3.65 -3.66; Sc 0.10 2.84 -6.06; C 4.12 -3.35 4.27; Al -5.66 1.14 -3.66; C 0.12 -0.51 6.82; Sc -2.78 -2.22 -6.06; Si 2.78 2.07 6.19; Si -3.45 0.50 6.19; Sc 3.04 -2.19 -6.06; Si -2.97 5.37 3.66; Al -2.78 2.81 -6.07; C 5.90 -3.85 1.78; Al -5.63 4.45 -1.32; C 1.00 2.56 6.78; C -2.11 1.78 6.79; Al 3.01 2.82 -6.06; Al -4.22 0.30 -6.06; Si 1.03 -4.11 6.18; C -2.97 -1.30 6.78; C 3.23 0.28 6.79; Al 4.46 0.32 -6.07; Si 0.57 4.37 6.17; Si -2.55 3.59 6.18; C -5.66 2.83 4.29; C 2.35 -2.81 6.78; C -0.74 -3.59 6.79; Al -1.32 -4.70 -6.07; Al 1.58 -4.69 -6.07; C -6.10 4.63 1.78; Si 5.90 -3.85 3.68; Si -4.32 -2.57 6.17; Sc 5.90 -3.86 -3.72; Si -6.99 1.55 3.68; Si 4.13 -3.34 6.17; Al 7.41 -3.12 -1.33; Si -7.41 3.33 1.15; C -1.22 4.88 6.76; Si -6.10 4.62 3.68; Sc 0.12 -0.52 -8.48; C -5.21 1.03 6.81; Sc -5.66 2.82 -6.02; Si 0.12 -0.51 8.71; Al 5.91 -2.19 -6.07; Al -1.31 2.00 -8.44; Al -7.11 3.65 -3.66; Al 1.58 1.98 -8.43; Si -5.66 2.82 6.19; Si 7.68 -4.28 1.14; Al 4.45 -4.69 -6.07; Al -2.76 -0.51 -8.43; C 5.46 -2.04 6.76; Al 3.02 -0.53 -8.44; Si -6.54 -0.26 6.18; C -4.33 4.11 6.80; Al -1.34 -3.02 -8.44; Al 1.56 -3.03 -8.43; Si 0.98 2.58 8.67; Si -2.09 1.84 8.68; Si -2.98 -1.32 8.67; Si 3.27 0.23 8.68; Si 2.37 -2.80 8.67; Si -0.80 -3.61 8.68; C 1.42 0.79 9.36; C -1.65 -0.04 9.36; Al -4.21 2.00 -8.42; C 0.60 -2.29 9.36; Al 4.47 1.97 -8.42; C -0.80 3.11 9.25; Al 4.46 -3.02 -8.43; Si -1.21 4.92 8.66; Al 0.11 -5.53 -8.42; C 3.72 -1.52 9.25; C -2.55 -3.13 9.25; Si -5.18 1.01 8.71; C -7.87 5.15 4.28; Sc 5.91 -0.53 -8.46; C -3.86 2.35 9.36; C -4.71 -0.79 9.25; Si 5.50 -2.07 8.66; Sc 3.02 -5.51 -8.46; Si -4.32 4.14 8.71; C -7.43 3.34 6.81; Al 7.34 -4.70 -6.07; Al 0.15 1.19 -10.76; Al -1.37 -1.35 -10.76; Al 1.59 -1.40 -10.76; C 0.12 6.16 9.18; C -3.00 5.45 9.25; Sc -2.72 1.23 -10.82; Si -7.88 5.13 6.18; Sc 3.06 1.07 -10.82; Al 0.28 1.11 11.26; Al -1.36 -1.19 11.26; Al 1.45 -1.46 11.26; Sc 0.03 -3.85 -10.82; Al 7.35 -3.02 -8.44; Sc -2.84 1.12 11.27; Al 5.90 -5.53 -8.43; Sc 3.02 1.24 11.27; C -6.96 1.50 9.36; Al 4.48 -1.40 -10.82; Al -1.06 3.51 11.28; Al 2.98 -3.85 -10.83; Si -7.46 3.32 8.71; Al 1.79 3.83 11.25; C -6.15 4.62 9.36; Al 4.20 -1.50 11.28; Al -4.47 -1.24 11.25; Al 5.95 1.15 -10.76; Al 1.54 -6.31 -10.76; Al -4.21 3.45 11.36; Al -5.84 1.26 11.36; Sc 5.90 -3.85 -10.79; Sc 0.12 6.16 11.38; Al -2.73 5.88 11.25; C -9.65 5.64 6.76; Al 7.37 -1.33 -10.83; Al 4.49 -6.31 -10.82; Sc 8.78 -5.53 -8.46; C -9.26 3.81 9.25; Al -6.92 3.76 11.36; Sc -5.58 6.11 11.27; Si -9.69 5.62 8.66; Al 8.74 -3.84 -10.82; Al 7.35 -6.39 -10.83; Al -8.55 6.46 11.28; Al 10.21 -6.40 -10.76"}, "run_times": ["relaxations with the learned potential PET-MAD, which propose the guest's sites, 3 runs (108 to 200 atoms): 119 to 354 s each on 16 vCPUs (AMD EPYC).", "r²SCAN relaxation, 13 runs (108 to 201 atoms): 79 to 453 s each on 8 vCPUs (AMD EPYC).", "r²SCAN single point, with a search for lower electronic states, in the DFT code, 3 runs (108 to 109 atoms): 247 to 416 s each on 8 vCPUs (AMD EPYC).", "PBEsol stresses of the perfect crystal, for its lattice, in the DFT code (4 atoms): 5 s on 16 vCPUs (AMD EPYC).", "PBEsol single point, with a search for lower electronic states, in the DFT code, 2 runs (108 to 109 atoms): 119 to 137 s each on 8 vCPUs (AMD EPYC).", "RPBE stresses of the perfect crystal, for its lattice, in the DFT code (4 atoms): 5 s on 16 vCPUs (AMD EPYC).", "RPBE single point, with a search for lower electronic states, in the DFT code, 2 runs (108 to 109 atoms): 141 to 166 s each on 8 vCPUs (AMD EPYC).", "r²SCAN single point, with a search for lower electronic states, in the DFT code, 6 runs (200 to 201 atoms): 461 to 1,562 s each on 16 vCPUs (AMD EPYC, Intel Xeon).", "r²SCAN single point, with a search for lower electronic states, in the DFT code, 7 runs (200 to 201 atoms): 31 to 81 s each on one H200.", "PBEsol single point, with a search for lower electronic states, in the DFT code, 5 runs (200 to 201 atoms): 22 to 48 s each on one H200.", "RPBE single point, with a search for lower electronic states, in the DFT code, 5 runs (200 to 201 atoms): 23 to 63 s each on one H200.", "r²SCAN relaxation, 8 runs (200 to 201 atoms): 16 to 20 s each on one H200."]}